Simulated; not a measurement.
{"formula": "Cu2In2SeS3", "space_group": "C2", "property": "surface energy and band edges", "of": {"face": "(2 0 -1)", "terminations": ["Cu, with Se at 0.67 Å beneath it as cut", "S, with In at 0.78 Å beneath it as cut"]}, "method": {"name": "r²SCAN on a slab, with HSE06 for the band edges that are marked so", "program": "dft", "known_error": "In our tests on ten faces, ionisation energies were on average 0.4 eV off in HSE06 and 0.8 in r²SCAN, and up to 1.1 and 1.7 too low (MgO), and seven faces' affinities 0.3 and 0.4 eV off on average, and up to 0.9 and 1.2; the surface energy is untested."}, "notes": ["The cut breaks 8.5 Cu–S (2.30 Å) and 2.8 In–Se (2.59 Å) bonds per nm², for the two new faces together.", "The slab's two sides differ, so its energy and stress are their means, and any pair of numbers is in the order of the terminations.", "The slab is bare and stoichiometric. A learned potential (PET-OMat) chose its cut and starting positions, from which r²SCAN relaxed it, with its middle held. A reconstruction may have been missed.", "The remaining notes are on the crystal's structure and ground state.", "r²SCAN puts Cu's and Ag's filled d levels too high, so such a compound's gap is typically 0.6 to 1.1 eV too narrow, and can close."], "caution": "Some of these results are doubtful; see the notes after them.", "structure": {"cell": {"a": 12.565, "b": 5.593, "c": 5.586, "beta": 116.28}, "sites": [["Cu", "4c", 0.1324, 0, 0.3984], ["In", "4c", 0.1263, 0.4805, 0.8717], ["Se", "2a", 0, 0.7727, 0], ["S", "2b", 0, 0.2086, 0.5], ["S", "4c", 0.25, 0.7368, 0.7243]], "relaxed_in": "r²SCAN", "starting_structure": "a calculated one from the Open Quantum Materials Database", "slab": {"atoms": 32, "thickness_A": 20.0, "surface_cell": {"a": 5.59, "b": 6.89, "gamma": 114.0}}}, "values": {"mean_surface_energy_J_per_m2": 0.5, "ionisation_energy_eV": [5.1, 5.35], "electron_affinity_eV": [4.82, 5.06], "ionisation_energy_hse06_eV": [5.72, 5.93], "electron_affinity_hse06_eV": [4.63, 4.84], "mean_tensile_surface_stress_averaged_over_directions_N_per_m": 0.1, "outer_atoms_move_out_from_slab_middle_A": [{"Cu": -0.96}, {"S": -0.04}]}, "ground_state": {"method": "r²SCAN", "program": "dft", "energy_above_hull_meV_per_atom": 3, "magnetic_order": "none"}, "notes_on_the_results": {"notes": ["Relaxing moves Cu atoms by up to 1.1 Å, so the values are of a face that has rearranged, and may no longer end as it was cut."]}, "run_times": {"this_property": ["The learned potential PET-OMat, first guess at the structure, which DFT may not use (8 atoms): 12 s on 4 vCPUs (AMD EPYC).", "The learned potential PET-OMat, screening and relaxations of candidate slabs, 3 runs (at most 128 atoms): from 54 s (1 face) to 5.6 min (15 faces) on 16 vCPUs (AMD EPYC), summing to 7.5 min.", "r²SCAN single point, 16 runs: from 21 s (16 atoms, 105 k-points) to 4.3 min (64 atoms, 48 k-points, cell with vacuum) on 16 vCPUs (AMD EPYC), summing to 15 min.", "r²SCAN single point, 7 runs: from 37 s (8 atoms, 210 k-points) to 47 s (24 atoms, 9 k-points, cell with vacuum) on 4 vCPUs (AMD EPYC), summing to 4.8 min.", "r²SCAN relaxation in a fixed cell, 8 runs (16 k-points, cell with vacuum): from 28 s (24 atoms, 5 steps) to 43 s (32 atoms, 5 steps) on 16 vCPUs (AMD EPYC), summing to 4.9 min.", "r²SCAN single point with band energies, 4 runs (32 atoms, 30 k-points, bands at 29 k-points, cell with vacuum): 70 to 81 s each on 16 vCPUs (AMD EPYC), summing to 5.0 min.", "r²SCAN single point with band energies, 2 runs (8 atoms, bands at 1 k-point): 17 s (100 k-points) and 19 s (135 k-points) on 4 vCPUs (AMD EPYC).", "HSE06 single point (8 atoms, 100 k-points): 20 s on 16 vCPUs (AMD EPYC).", "HSE06 single point, 4 runs (24 atoms, 9 k-points, cell with vacuum): 8.6 to 9.8 min each on 16 vCPUs (AMD EPYC), summing to 37 min.", "Together these used 19 vCPU-hours.", "These runs were for 5 cuts of its faces together."]}}